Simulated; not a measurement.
{"formula": "CsSm2AgS4", "space_group": "Cmcm", "property": "relaxed structure and formation energy", "method": {"name": "r²SCAN+rVV10", "program": "our DFT code"}, "notes": ["A learned potential took the relaxation's first steps, and DFT finished it. No distortion of lower symmetry was looked for, except any that an order of spins or orbitals brings, so the crystal may be unstable against one.", "The hull is built from a list of measured and predicted phases of these elements, in the same method. Most of those were relaxed by a learned potential and then loosely by DFT, which in a few left the potential's cell as it was.", "A label such as S1 counts that element's sites, in the structure's order.", "The formation energy is relative to bcc Cs, fcc Ag, rhombohedral Sm and orthorhombic S₈.", "Our list of phases has no other structure of this formula, so none was compared.", "Sm is calculated as trivalent, with its 4f electrons held in the core, so their moment and levels are left out. Its PAW file is pslibrary's, regenerated with an added f projector that was set by agreement with VASP.", "Holding 4f in the core leaves false steps in formation energy from one lanthanide to the next. The energy above the hull mostly cancels these steps. A frozen 4f shell overstates the lanthanides' contraction. In our r²SCAN tests against measured cells, insulators' volumes were typically 2% too large with Pr or Nd and 1 to 2% too small with Dy to Tm, against 0.5% too large with Y, La or Lu. Sm's empty 4f level may really lie below the conduction band, and narrow the gap.", "r²SCAN+rVV10 puts Cu's and Ag's filled d levels too high, so such a compound's gap is typically 0.6 to 1.1 eV too narrow, and can close."], "values": {"formation_energy_eV_per_atom": -1.857, "energy_above_hull_meV_per_atom": 5, "band_gap_eV": 1.62, "gap_is_direct": false, "least_direct_gap_eV": 1.69, "density_g_per_cm3": 5.31, "volume_Å3_per_atom": 26.19, "magnetic_order_without_4f_moments": "none", "dimensions_of_bonding": 3, "is_polar": false, "nearest_neighbours_Å": {"Ag–S": 2.49, "Sm–S": 2.79, "Cs–S": 3.29}, "neighbours": {"Cs": "8 S (2 at 3.29, 4 at 3.49 and 2 at 3.92 Å) and 3 Ag (2 at 3.74 and 1 at 3.94 Å) [1 more S at 4.49 Å]", "Ag": "4 S (2 at 2.49 and 2 at 2.51 Å) and 4 Sm at 3.42 Å [AgS₄ tetrahedron, angles 107 to 118°]", "Sm": "6 S at 2.79 to 2.93 Å and 2 Ag at 3.42 Å [SmS₆ octahedron, angles 79 to 96°]", "S1": "4 Sm at 2.93 Å and 2 Cs at 3.92 Å", "S2": "2 Ag at 2.49 Å (113° apart), 2 Sm at 2.82 Å and 2 Cs at 3.29 Å", "S3": "1 Ag at 2.51 Å, 3 Sm (2 at 2.79 and 1 at 2.80 Å) and 2 Cs at 3.49 Å"}, "lowest_mixture_of_other_formulas": [{"formula": "CsSmS2", "space_group": "P6_3/mmc", "share_of_atoms": 0.429, "formation_energy_eV_per_atom": -2.157, "structure_is_by_analogy": true}, {"formula": "Sm2S3", "space_group": "Pnma", "share_of_atoms": 0.357, "formation_energy_eV_per_atom": -2.435, "structure_is_from": "the Materials Project"}, {"formula": "CsAg7S4", "space_group": "P4/n", "share_of_atoms": 0.214, "formation_energy_eV_per_atom": -0.319, "structure_is_from": "the Materials Project"}], "energy_above_that_mixture_meV_per_atom": 5}, "structure": {"cell": {"a": 4.142, "b": 14.103, "c": 14.348}, "sites": [["Cs", "4c", 0, 0.1124, 0.25], ["Ag", "4c", 0, 0.8331, 0.25], ["Sm", "8f", 0, 0.3678, 0.0632], ["S", "4a", 0, 0, 0], ["S", "4c", 0, 0.431, 0.25], ["S", "8f", 0, 0.2589, 0.6002]], "relaxed_in": "r²SCAN+rVV10", "before_relaxation": {"source": "a calculated one from the Alexandria database", "space_group": "Cmcm", "cell": {"a": 4.18, "b": 14.279, "c": 14.479}, "sites": [["Cs", "4c", 0, 0.1123, 0.25], ["Ag", "4c", 0, 0.8335, 0.25], ["Sm", "8f", 0, 0.3679, 0.0633], ["S", "4a", 0, 0, 0], ["S", "4c", 0, 0.4308, 0.25], ["S", "8f", 0, 0.257, 0.5991]]}}, "notes_on_the_results": {"notes": ["Through its 4 S, Ag shares edges with 4 Sm, and corners with 2 Ag (Ag–S–Ag 113°) and 2 Sm. Through its 6 S, Sm shares edges with 2 Ag and 5 Sm, and corners with 1 Ag and 3 Sm (Sm–S–Sm 143 to 180°). That count leaves out Cs.", "No moments survive from a start with parallel spins.", "The band gap is indirect, from Γ to the zone-boundary point k = (0, 1, 0). The least direct gap lies at a point near k = (0, 1, 0.22). Here k is in the reciprocal axes of the conventional cell."], "on_the_method": {"known_error": "On compounds with a large volume per atom in our tests, it missed measured formation enthalpies by 0.06 eV per atom and volumes by 1.7% on average. Its competing phases and elements may have used any of our builds. Put on one zero, their energies agreed within 0.13 meV per atom in nine of ten, but about one magnetic run in fifty ended in another state."}}, "run_times": {"relaxation_and_ground_state": ["The learned potential PET-OMat, first guess at the structure, which DFT may not use (16 atoms): 8 s on 4 vCPUs (AMD EPYC).", "Our DFT code, r²SCAN+rVV10 single point (16 atoms, 24 k-points, spin-polarised): 12 s on 4 vCPUs (AMD EPYC).", "Our DFT code, r²SCAN+rVV10 single point (16 atoms, 96 k-points): 10 s on 16 vCPUs (Intel Xeon).", "Our DFT code, r²SCAN+rVV10 relaxation (16 atoms, 24 k-points, 5 steps): 10 s on 16 vCPUs (Intel Xeon).", "Our DFT code, r²SCAN+rVV10 single point with band energies, 2 runs (16 atoms, 24 k-points): 7 s (bands at 19 k-points) and 14 s (bands at 60 k-points) on 16 vCPUs (Intel Xeon).", "Together these used 12 vCPU-minutes."]}}